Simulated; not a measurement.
{"formula": "CdBeTe2", "space_group": "Pmc2_1", "property": "surface energy and band edges", "of": {"face": "(1 1 0)", "termination": "CdBeTe, with Te at 0.14 Å beneath it as cut"}, "method": {"name": "r²SCAN+rVV10 on a slab, with HSE06 for the band edges that are marked so", "program": "dft", "known_error": "In our tests on ten faces, ionisation energies were on average 0.4 eV off in HSE06 and 0.8 in r²SCAN, and up to 1.1 and 1.7 too low (MgO), and seven faces' affinities 0.3 and 0.4 eV off on average, and up to 0.9 and 1.2; the surface energy is untested."}, "notes": ["The cut breaks 3.3 Be–Te (2.50 Å) and 3.3 Cd–Te (2.80 Å) bonds per nm², for the two new faces together.", "The slab is bare and stoichiometric. A learned potential (PET-OMat) chose its cut and starting positions, from which r²SCAN+rVV10 relaxed it, with its middle held. A reconstruction may have been missed.", "The remaining notes are on the crystal's structure and ground state.", "The gap in r²SCAN+rVV10 is typically 20 to 30% too narrow, by our tests.", "With spin–orbit coupling a gap in r²SCAN+rVV10 is usually too narrow, so it needn't be nearer the real one than the gap without."], "structure": {"cell": {"a": 4.213, "b": 7.512, "c": 7.067}, "sites": [["Cd", "2a", 0, 0.1721, 0], ["Be", "2b", 0.5, 0.343, 0.4931], ["Te", "2a", 0, 0.1895, 0.3964], ["Te", "2b", 0.5, 0.3661, 0.8405]], "relaxed_in": "r²SCAN+rVV10", "starting_structure": "a calculated one from the Alexandria database", "slab": {"atoms": 40, "thickness_A": 18.4, "surface_cell": {"a": 7.07, "b": 8.61, "gamma": 90.0}}}, "values": {"surface_energy_J_per_m2": 0.36, "ionisation_energy_eV": 5.23, "electron_affinity_eV": 3.35, "ionisation_energy_hse06_eV": 5.43, "electron_affinity_hse06_eV": 3.12, "gap_at_face_eV": 1.89, "tensile_surface_stress_averaged_over_directions_N_per_m": 0.3, "outer_atoms_move_out_from_slab_middle_A": {"Be": -0.67, "Cd": -0.55, "Te": 0.06}}, "ground_state": {"method": "r²SCAN+rVV10", "program": "dft", "energy_above_hull_meV_per_atom": 40, "magnetic_order": "none"}, "notes_on_the_results": {"notes": ["The values leave out spin–orbit coupling, which takes the crystal's gap from 1.89 to 1.70 eV, and can move both band edges.", "The remaining notes are on the crystal's structure and ground state.", "Another structure of this formula, one built by analogy in space group I-42d, lies 22 meV per atom below the crystal."]}, "run_times": {"this_property": ["The learned potential PET-OMat, first guess at the structure, which DFT may not use (8 atoms): 11 s on 4 vCPUs (AMD EPYC).", "The learned potential PET-OMat, screening and relaxations of candidate slabs, 3 runs (at most 128 atoms): from 28 s (1 face) to 3.3 min (13 faces) on 16 vCPUs (AMD EPYC), summing to 4.5 min.", "r²SCAN+rVV10 single point, 4 runs (9 k-points, cell with vacuum): from 18 s (24 atoms) to 26 s (40 atoms) on 16 vCPUs, summing to 90 s.", "r²SCAN+rVV10 single point, 12 runs: from 15 s (8 atoms, 54 k-points) to 63 s (24 atoms, 9 k-points, cell with vacuum) on 4 vCPUs (Intel Xeon), summing to 7.0 min.", "r²SCAN+rVV10 relaxation in a fixed cell, 8 runs (cell with vacuum): from 13 s (24 atoms, 12 k-points, 5 steps) to 59 s (40 atoms, 9 k-points, 4 steps) on 16 vCPUs, summing to 3.5 min.", "r²SCAN+rVV10 single point with band energies, 4 runs (cell with vacuum): from 22 s (24 atoms, 15 k-points, bands at 26 k-points) to 74 s (40 atoms, 9 k-points, bands at 16 k-points) on 16 vCPUs, summing to 2.6 min.", "r²SCAN+rVV10 single point with band energies, 2 runs (8 atoms, bands at 1 k-point): 13 s (45 k-points) and 16 s (54 k-points) on 4 vCPUs (Intel Xeon).", "HSE06 single point with band energies (8 atoms, 54 k-points, bands at 2 k-points): 14 s on 16 vCPUs (AMD EPYC).", "HSE06 single point, 4 runs (cell with vacuum): from 29 s (16 atoms, 6 k-points) to 32 s (24 atoms, 4 k-points) on 16 vCPUs, summing to 2.0 min.", "Together these used 4.3 vCPU-hours.", "These runs were for 4 cuts of its faces together."]}}